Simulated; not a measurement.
{"formula": "Nb6Mo5Cr", "space_group": "Immm", "property": "electric field gradients and quadrupole couplings", "method": {"name": "r²SCAN", "program": "dft", "known_error": "In our tests on 74 crystals, none a known magnet or with a U, 83 quadrupole couplings lay typically 10% from the measured ones, but small ones can be far off, and in four salts with nearly degenerate d orbitals Fe's Mössbauer splittings were mostly 1.6 to 3 times too large."}, "notes": ["The gradients are for atoms at rest. Vzz is the tensor's principal value of largest size. A coupling is the size of eQVzz/h, for the isotope's tabulated quadrupole moment Q (Stone, IAEA, INDC(NDS)-0833, 2021). A site's number counts its element's sites in the structure's order.", "The remaining notes are on the crystal's structure and ground state.", "r²SCAN puts the magnetic metals Cr, Fe and Co too low in energy beside many of their compounds, so one that has been made can seem unstable, most of all where that element is among its competing phases.", "A non-collinear magnetic order, of which none was calculated, may be lower.", "r²SCAN can give a metal moments that are too large, or that the real one lacks, and can choose the wrong order."], "caution": "Some of these results are doubtful; see the notes after them.", "values": {"sites": {"Nb1": {"Vzz_1e21_V_per_m2": 1.64, "asymmetry": 0.29, "Vzz_axis": "along a", "isotope": "93Nb", "quadrupole_coupling_size_MHz": 12.7, "highest_NQR_line_MHz": 2.1}, "Nb2": {"Vzz_1e21_V_per_m2": 1.28, "asymmetry": 0.36, "Vzz_axis": "along its bonds to Cr and Mo", "isotope": "93Nb", "quadrupole_coupling_size_MHz": 9.87, "highest_NQR_line_MHz": 1.63}, "Mo1": {"Vzz_1e21_V_per_m2": 2.56, "asymmetry": 0.44, "isotope": "95Mo", "quadrupole_coupling_size_MHz": 1.36, "highest_NQR_line_MHz": 0.395}, "Mo2": {"Vzz_1e21_V_per_m2": null}, "Mo3": {"Vzz_1e21_V_per_m2": -0.76, "asymmetry": 0.84, "isotope": "95Mo", "quadrupole_coupling_size_MHz": 0.406, "highest_NQR_line_MHz": 0.11}, "Cr": {"Vzz_1e21_V_per_m2": 0.43, "asymmetry": 0.08, "isotope": "53Cr", "quadrupole_coupling_size_MHz": 1.55, "highest_NQR_line_MHz": 0.778}}}, "structure": {"cell": {"a": 4.532, "b": 6.425, "c": 13.658}, "sites": [["Nb", "4g", 0, 0.2468, 0], ["Nb", "8l", 0, 0.2514, 0.3323], ["Mo", "2b", 0, 0.5, 0.5], ["Mo", "4i", 0, 0, 0.1672], ["Mo", "4j", 0.5, 0, 0.337], ["Cr", "2c", 0.5, 0.5, 0]], "relaxed_in": "r²SCAN", "starting_structure": "a calculated one from the Alexandria database"}, "ground_state": {"method": "r²SCAN", "program": "dft", "energy_above_hull_meV_per_atom": 40, "magnetic_order": "antiferromagnetic"}, "notes_on_the_results": {"notes": ["In 10²¹ V/m², Vzz comes out as +0.29 (asymmetry 0.92) at Mo2. That isn't given as a value, since it changes much with the k-points.", "At Nb1, a coarser mesh of k-points changes the gradient by 9%.", "At Nb2, a coarser mesh of k-points changes the gradient by 8%.", "By Löwdin's projections, Nb1's d orbitals hold 4.28 electrons, and dxy + dx²−y² − (dxz + dyz)/2 − dz² is +0.05, with z along the axis of Vzz; Nb2's d orbitals hold 4.26 electrons, and dxy + dx²−y² − (dxz + dyz)/2 − dz² is +0.05, with z along the axis of Vzz. These counts move charge from anions to cations, so they compare only between sites with like neighbours, and to about 0.03 electron. A positive imbalance makes Vzz more positive, but uneven p orbitals, which aren't counted, often outweigh it.", "At Mo1, Mo3 and Cr, a coarser mesh of k-points may change the gradient by up to a quarter, or by 0.04 × 10²¹ V/m² where it is small.", "The gradients are those of the magnetic state, whose order, uneven filling of the orbitals or slight distortion can give a site a gradient or an asymmetry that the structure's symmetry forbids. Where it makes a site's atoms differ, the largest is given. Vzz runs from +1.06 to +1.28 at Nb2. An NQR line leaves out the hyperfine field of that order, which would split it.", "Where the asymmetry is near 1, Vzz's sign and axis say little."]}, "run_times": {"this_property": ["r²SCAN single point with electric field gradients, 2 runs (24 atoms, spin-polarised): 99 s (288 k-points) and 2.8 min (525 k-points) on 16 vCPUs (AMD EPYC).", "r²SCAN single point (24 atoms, 288 k-points, spin-polarised): 2.4 min on 16 vCPUs (AMD EPYC).", "Together these used 1.8 vCPU-hours."]}}